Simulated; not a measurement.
{"material": "A free film of monoclinic (P2₁/c) HfO2 with (010) faces, 12 layers of cations thick, at its crystal's own lattice, bare", "series": ["A free film of HfO2 with faces that come from the fluorite cube's {100}, 12 layers of cations thick, at its crystal's own lattice, bare. What changes is the phase and its face.", "A free film of monoclinic (P2₁/c) HfO2 with (010) faces, at its crystal's own lattice, bare. What changes is the thickness.", "A free film of a compound in the phase monoclinic (P2₁/c) with (010) faces, 12 layers of cations thick, at its crystal's own lattice, bare. What changes is the compound."], "method": "Plane-wave PAW DFT in VASP 6.6.1, with static nuclei and a 600 eV cutoff, on a neutral periodic film of Hf24O48 with 14 Å of vacuum and a dipole correction. It was cut from the crystal's r²SCAN+rVV10 structure (indexed on a cell of 5.087, 5.183 and 5.249 Å at 90.0°, 99.3° and 90.0°), with a face of 5.087 × 5.249 Å at 80.7°. Energies are on a 2×2 k-mesh that is shifted off Γ. Levels are on a 2×2 one with Γ, which can miss a band's edge, and so are HSE06's energies, as differences from r²SCAN+rVV10's. One-shot HSE06 is HSE06's energy and levels on r²SCAN+rVV10's orbitals, without self-consistency. There is no vibrational energy, substrate or electrode. The learned potential PET-MAD, with an electrostatic term of ours, relaxed 162 arrangements of a face on 1 cut between the layers of cations, with the inside held, and then 10 whole films. It also relaxed 20 starts made from the forms that like films take at another thickness or strain, in a smaller cell or in a like compound. With steps from PET-MAD, r²SCAN+rVV10 relaxed 1 structure. No larger cell was searched, and no other phase unless this film or a like one fell into it. Every atom was free, with no symmetry. The other functionals' values are single points on that structure and on its crystal's. By our own marks, a film keeps its phase if at most a twentieth of its middle layers' bonds break, as few are new, and as vectors they lie within 0.42 Å of the crystal's on average. A bond that moves by over 1.2 Å counts as broken.", "known_errors": ["r²SCAN+rVV10's bare surface energies, as means over Wulff shapes, against 17 measured on oxides, nearly all by calorimetry on powders: 28% off on average (our mark is 25%), and 7 are too large in size; the changes between them are 79% off (mark 50%), and 37 of 49 go the right way. This missed our marks. The measurements disagree too: monoclinic ZrO2 has 3.45 J/m² by its heat of solution (Radha et al., 2009), and 1.93 by that of adsorbing water (Drazin and Castro, 2015).", "r²SCAN+rVV10's shifts of the outer atoms, against 18 from diffraction on TiO2, Al2O3, MgO and ZnO: 64% off on average (our mark is 40%), and 12 are too large in size; 16 of 18 have the right sign. This missed our marks.", "The crystals' ionisation energies in HSE06, one-shot or self-consistent, against 9 from photoemission on oxides and GaN: 7% off on average (our mark is 10%), and 3 are too large in size; the changes between them are 71% off (mark 50%), and 24 of 27 go the right way. This missed our marks.", "A search with twice the effort, from another seed, found a lower form, by over 0.02 J/m², in 0 of 40 bare films that keep their phase. The largest gain was 0.00 J/m², or 0% of their mean surface energy.", "The records give the forms so found, but a film with no such start may have missed as much.", "In PBEsol, Quantum ESPRESSO's energies for each area differ from VASP's by 1.1% on average, in 82 of our bare films.", "On average over the 348 of our bare HfO2 films that had both, one-shot HSE06 differs from self-consistent HSE06 by 0.3% in the energy for each area, +0.05 eV (+0.6%) in the ionisation energy and +0.13 eV (+2.5%) in the gap.", "Another code, our DFT code, with its own PAW files, puts the polar, antipolar and tetragonal crystals' r²SCAN+rVV10 energies over the monoclinic's within 2.1 meV per cation of VASP's, and within 3.5%."], "thickness_at_the_crystal's_density_nm": 3.11, "r²SCAN+rVV10_phase": "Of the 70 bonds that its middle has as cut, it has broken 0, and it has made 0 new. As vectors they lie 0.01 Å from the crystal's. The coordination there is 6.7. So it keeps its phase.", "energies": {"about": "The film's energy over that of its crystal, for the area of its two faces, so it's their mean.", "surface_energy_J_per_m2": {"r²SCAN+rVV10": 1.818, "r²SCAN": 1.586, "PBEsol": 1.498, "LDA": 1.75, "one-shot HSE06": 1.456, "spread_as_percent_of_the_main_value": 20}, "the_compound's_usual_phase": "monoclinic (P2₁/c)", "the_film's_energy_over_that_phase's_crystal_meV_per_cation": {"r²SCAN+rVV10": 249.2, "r²SCAN": 217.4, "PBEsol": 205.3, "LDA": 239.8, "one-shot HSE06": 199.6}}, "r²SCAN+rVV10_stress": {"about": "The film's stress beyond its crystal's, as the mean of its two faces. It's positive where a face would shrink, and x is along the cell's first axis.", "surface_stress_N_per_m": {"xx": 0.95, "yy": 5.01, "xy": 0.32}}, "levels_eV": {"the_top's_vacuum_over_the_bottom's": {"r²SCAN+rVV10": 0.0, "r²SCAN": 0.0, "PBEsol": 0.0, "LDA": 0.0}, "about_the_edges": "Against the vacuum beside each face. The film's own edges are its last filled and first empty levels, wherever in the film they lie. The crystal's edges are those of the bulk, placed by the mean potential at the middle layers' cations, so they leave out surface states and confinement.", "the_film's_own_edges": {"r²SCAN+rVV10": {"top": {"ionisation_energy": 8.26, "electron_affinity": 3.98}, "bottom": {"ionisation_energy": 8.26, "electron_affinity": 3.98}, "gap": 4.28}, "one-shot HSE06": {"top": {"ionisation_energy": 9.0, "electron_affinity": 3.49}, "bottom": {"ionisation_energy": 9.0, "electron_affinity": 3.5}, "gap": 5.5}}, "the_crystal's_edges": {"r²SCAN+rVV10": {"top": {"ionisation_energy": 8.24, "electron_affinity": 3.69}, "bottom": {"ionisation_energy": 8.25, "electron_affinity": 3.69}, "gap": 4.55}, "one-shot HSE06": {"top": {"ionisation_energy": 8.98, "electron_affinity": 3.22}, "bottom": {"ionisation_energy": 8.98, "electron_affinity": 3.23}, "gap": 5.75}}}, "r²SCAN+rVV10_structure": {"about": "Coordinations are Hoppe's effective ones, with their weighted bond lengths. An anion's charge is Bader's, with its hydrogens'. A face's anions are those down to 1.2 Å under its outer layer of cations.", "space_group_within_0.05_A": "Pc", "its_cut_leaves_two_like_faces": true, "the_crystal": {"coordination": 6.8, "bond_A": 2.125, "bader_charge_e": 2.65, "anions": ["4 O on 3 cations at 2.08 Å, -1.30 e", "4 O on 4 cations at 2.19 Å, -1.35 e"]}, "layers_of_cations_from_the_top": {"coordination": [5.3, 6.5, 6.6, 6.8, 6.7, 6.8, 6.8, 6.7, 6.8, 6.6, 6.5, 5.3], "bond_A": [2.078, 2.128, 2.122, 2.124, 2.124, 2.125, 2.125, 2.124, 2.124, 2.122, 2.128, 2.078], "bader_charge_e": [2.61, 2.64, 2.65, 2.65, 2.65, 2.65, 2.65, 2.65, 2.65, 2.65, 2.64, 2.61]}, "spacings_between_them_A": [2.381, 2.633, 2.58, 2.596, 2.59, 2.592, 2.59, 2.596, 2.58, 2.633, 2.381], "their_changes_from_the_crystal's_percent": [-8.1, 1.6, -0.5, 0.2, 0.0, 0.0, 0.0, 0.2, -0.5, 1.6, -8.1], "each_face's_anions_and_any_foreign_ones_inside": {"top": ["2 O on 2 cations at 1.98 Å, -1.24 e", "2 O on 4 cations at 2.22 Å, -1.37 e"], "bottom": ["2 O on 2 cations at 1.98 Å, -1.24 e", "2 O on 4 cations at 2.21 Å, -1.37 e"]}, "cell_A": [[5.087, 0.0, 0.0], [0.849, 5.18, 0.0], [0.0, 0.0, 44.3]], "fractional_positions": {"O": "0.4983 0.5001 0.8416; 0.0004 0.9957 0.8414; 0.9994 0.5012 0.8003; 0.4992 0.9959 0.7993; 0.5094 0.4917 0.7832; 0.9935 0.0175 0.7820; 0.1024 0.6143 0.7437; 0.5393 0.0262 0.7382; 0.6135 0.5427 0.7275; 0.0651 0.1489 0.7251; 0.9290 0.8457 0.6862; 0.4485 0.0288 0.6757; 0.4377 0.5276 0.6750; 0.9267 0.3461 0.6650; 0.0704 0.6674 0.6273; 0.5509 0.9887 0.6185; 0.5525 0.4884 0.6158; 0.0719 0.1687 0.6063; 0.9239 0.8437 0.5692; 0.4446 0.5262 0.5594; 0.4449 0.0263 0.5576; 0.9240 0.3439 0.5477; 0.0724 0.6700 0.5107; 0.5516 0.9885 0.5011; 0.5516 0.4885 0.4989; 0.0724 0.1700 0.4893; 0.9239 0.8438 0.4523; 0.4447 0.5262 0.4424; 0.4445 0.0262 0.4406; 0.9238 0.3437 0.4308; 0.0717 0.6686 0.3937; 0.5523 0.9883 0.3843; 0.5507 0.4887 0.3815; 0.0701 0.1673 0.3727; 0.9264 0.8460 0.3350; 0.4373 0.0275 0.3250; 0.4481 0.5286 0.3244; 0.9286 0.3455 0.3138; 0.0646 0.6487 0.2749; 0.6130 0.0425 0.2725; 0.5387 0.5261 0.2618; 0.1018 0.1142 0.2563; 0.9927 0.5174 0.2180; 0.5086 0.9916 0.2168; 0.4982 0.4958 0.2007; 0.9985 0.0011 0.1998; 0.9990 0.4953 0.1586; 0.4969 0.9998 0.1584", "Hf": "0.7489 0.2469 0.8178; 0.2515 0.7487 0.8177; 0.7490 0.7381 0.7643; 0.2431 0.2581 0.7637; 0.2824 0.7982 0.7092; 0.7247 0.2264 0.6999; 0.7235 0.7169 0.6514; 0.2775 0.2996 0.6413; 0.2754 0.7988 0.5926; 0.7219 0.2153 0.5829; 0.7212 0.7153 0.5341; 0.2754 0.2992 0.5244; 0.2753 0.7992 0.4756; 0.7211 0.2153 0.4659; 0.7217 0.7153 0.4172; 0.2752 0.2987 0.4074; 0.2772 0.7995 0.3587; 0.7233 0.2167 0.3486; 0.7243 0.7263 0.3001; 0.2820 0.2981 0.2908; 0.2424 0.7580 0.2363; 0.7484 0.2380 0.2357; 0.2504 0.2487 0.1823; 0.7478 0.7468 0.1822"}}, "run_times": ["a crystal's r²SCAN+rVV10 relaxation in VASP, with steps from PET-MAD (12 atoms): 473 s on 16 vCPUs (AMD EPYC).", "a search of the faces with the learned potential PET-MAD, 2 runs (72 atoms): 124 to 338 s each on 16 vCPUs (AMD EPYC, Intel Xeon).", "a film's r²SCAN+rVV10 relaxation in VASP, with steps from PET-MAD (72 atoms): 980 s on 32 vCPUs (AMD EPYC).", "relaxations with the learned potential PET-MAD, 2 runs (72 atoms): 50 to 56 s each on 8 vCPUs (AMD EPYC).", "a film's single points in VASP, in r²SCAN+rVV10, r²SCAN, PBEsol and the LDA, with Bader's charges by critic2 (72 atoms): 1,304 s on 32 vCPUs (AMD EPYC).", "a film's one-shot HSE06 single point in VASP, after one in r²SCAN+rVV10 (72 atoms): 1,427 s on 16 vCPUs (AMD EPYC).", "a crystal's single points in VASP, in r²SCAN+rVV10, r²SCAN, PBEsol and the LDA, with Bader's charges by critic2 (12 atoms): 205 s on 8 vCPUs (AMD EPYC).", "a crystal's one-shot HSE06 single point in VASP, after one in r²SCAN+rVV10, 2 runs (12 atoms): 109 to 135 s each on 8 vCPUs (AMD EPYC).", "a crystal's single points in VASP, in r²SCAN+rVV10, r²SCAN, PBEsol and the LDA, with Bader's charges by critic2 (12 atoms): 176 s on 16 vCPUs (AMD EPYC)."]}